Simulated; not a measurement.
{"property": "formation energy and charge levels of a defect in a 2D semiconductor or insulator", "host": "monolayer ZrNCl (β)", "formula": "ZrNCl", "defect": "Cl on a site of N", "symbol": "Cl_N", "series": ["Atoms on a site of N, in monolayer ZrNCl, with what is put in changing", "Monolayers with Cl on the site of an anion, with the host changing"], "method": "Plane-wave PAW DFT in our DFT code, on a free-standing monolayer that repeats only in its plane, with no symmetry and no vibrations. r²SCAN+rVV10 made 64 rough relaxations in a cell of 72 sites at one k-point, from different sites, remade bonds, random moves and net spins, and from the lowest neutral shapes among 120 relaxations in the learned potential PET-MAD and in another. r²SCAN+rVV10 relaxed the lowest few at each charge in the main cell of 162 sites at Γ, and HSE06, which has no dispersion here, relaxed the lowest few of those, and each charge's shape at the next. r²SCAN+rVV10 also tried HSE06's lowest. rev-vdW-DF2 relaxed only r²SCAN+rVV10's lowest, or failing that HSE06's. Each of these three functionals has its own lattice, which is held. Forces were brought under 0.025 eV/Å. The charges from −2 to +2 were tried. The screened hybrid is a single point on HSE06's structure. It is r²SCAN with a share of exact exchange that follows the sheet's calculated screening, from 16% at short range to 100% at long range. Spin–orbit coupling is only in the values that name it, which are single points with any moment along the normal. Each listed charge's lowest state in the main cell was tested by our DFT code's search for lower electronic states. A charged cell is corrected to a lone defect by our own form of the dielectric-slab correction (after Komsa and others, Phys. Rev. X 4, 031044), with r²SCAN+rVV10's static polarisabilities and the far atoms' potentials. The large cell has 288 sites.", "lab_check_and_known_error": "This kind missed its lab check for levels, sites and ionisation energies, and passed it for the type of doping. The levels were measured by tunnelling in Mo and W dichalcogenides on substrates, while these sheets are free, and are themselves uncertain by 0.1 to 0.35 eV. With spin–orbit shifts added, HSE06's one-electron levels missed 21 measured depths by 0.30 eV on average (14% of the gap, against a mark of 10%), mostly by being shallower, and ordered 87% of clearly different pairs rightly. Its charge transition levels missed 12 by 0.29 eV (15%), the screened hybrid's by 0.27 (14%), and both ordered only 55% rightly. HSE06 had the measured type of doping in 24 of 26 cases, and the site, shape or spin in 10 of 14, some of them measured on thicker crystals, and two hosts' ionisation energies missed by 3% on average. Before doubtful measurements were set aside those were 25 of 29, 10 of 15 and, for three hosts, 6%. No formation energy was checked against a measurement. In r²SCAN+rVV10, and mostly in Mo and W dichalcogenides, a cell about twice as large moved formation energies and levels by 0.02 eV on average (under 1% of the mean energy or gap), though a shallow carrier's can move by 0.2. In that functional VASP repeated 49 formation energies to 0.02 eV on average (0.7% of their mean size), and 99 levels to under 0.01 eV (0.3% of the gap). In 59 cases from across this kind, a search with three times the starts found an HSE06 state that was over 0.1 eV lower (4% of a typical gap) at 10 of 195 charges, by up to 0.85 eV, though at none in a Mo or W dichalcogenide.", "definitions": "A defect counts as named while its guests stay near their sites and no other atom leaves its own by most of a bond. Other defects of the same atoms, such as swaps, weren't searched in full. Charge transition levels are thermodynamic, between the lowest shapes and spins found at each charge, and include the weakly screened energy of charging a sheet in vacuum. Of the band gaps, only the screened hybrid's and G₀W₀'s have that energy too, so a level just beyond another method's edge (a negative depth) can be inside a free sheet's gap. The screened hybrid's depths can be a few tenths of an eV too large, as its gap is mostly wider than G₀W₀'s and lacks spin–orbit coupling. A substrate or a dielectric would narrow the gap, and make donors and acceptors shallower. A carrier spreads over the cell if its mean weight on the outer half of the atoms is over 60% of that on all. A charge that is only such a carrier isn't counted, and a method that doesn't hold a charge has no value for its levels. A defect that is positive at mid-gap acts as a donor, and one that is negative as an acceptor, while a neutral one may still be a deep trap. There two charges are given where a level lies within 0.1 eV, and a neutral defect's spread carrier counts as given up. The screening length is 2π times the in-plane polarisability. One-electron levels are Kohn–Sham eigenvalues above that method's valence band, aligned by the far atoms with no charge correction. They're among the ten bands on either side of the last filled one, less those that spread over the cell. Without spin or spin–orbit coupling each holds two electrons. HSE06's solid reservoirs have r²SCAN+rVV10's cells, which are scaled to its own minimum unless they hold layers, chains or molecules. In a limit that is rich in one of the host's elements, the monolayer sets the other's, and no further compound is considered. A method in which the monolayer is unstable against its elements has no such limits. Heights count from the bent sheet, and nearest atoms are in Å from the defect's middle, with z along the normal. Moments are Hirshfeld's. A small v is a vacancy.", "notes": ["In HSE06 neutral Cl_N is metastable, since the same atoms are lower as another defect, which is described at the end. No barrier between them was calculated, and no other neutral value is of that form.", "At the charge -1, HSE06 didn't hold a further electron at the defect.", "At the charge -2, HSE06 didn't hold a further electron at the defect."], "host_values": {"lattice_constants_Å": {"HSE06": [3.604], "r²SCAN+rVV10": [3.604], "rev-vdW-DF2": [3.609]}, "bonds_in_HSE06_Å": {"Zr–N": [2.13, 2.15], "Zr–Cl": [2.75]}, "band_gap_eV": {"HSE06": 2.89, "screened hybrid": 3.88, "r²SCAN+rVV10": 2.19, "rev-vdW-DF2": 1.91, "r²SCAN+rVV10 with spin–orbit coupling": 2.19, "G₀W₀ from r²SCAN, on HSE06's structure": 3.54}, "valence_band_from_the_vacuum_eV": {"HSE06": -7.43, "screened hybrid": -7.97, "r²SCAN+rVV10": -6.95, "rev-vdW-DF2": -6.88, "r²SCAN+rVV10 with spin–orbit coupling": -6.95}, "static_screening_length_in_r²SCAN+rVV10_Å": 63.2, "carriers_trapped_by_the_perfect_sheet": {"about": "In the same cells and methods, the sheet with no defect was searched for a pair of holes or of electrons that traps itself, from joined atoms and broken bonds, and in HSE06 for a single carrier, from a few distortions. A positive depth means that they are lower trapped than in the band, and a negative one that the state is metastable. No barrier to trapping was calculated, and none of this was checked against a measurement.", "states": [{"carriers": "two holes", "structure_in_HSE06": "Of the host's atoms, these have drawn together: N–N from 2.69 to 1.55 Å.", "transition": "(+2/0)", "above_the_valence_band_eV": {"HSE06": -0.13, "screened hybrid": 0.3, "r²SCAN+rVV10": -0.67}}]}, "formation_energy_eV_per_formula_unit": {"HSE06": -5.98, "r²SCAN+rVV10": -6.49, "rev-vdW-DF2": -5.94}}, "formation_energy_when_neutral_eV": {"caution": "Some of these results are doubtful; see the notes after them.", "from Cl₂ gas and N₂ gas": {"HSE06": 3.78, "r²SCAN+rVV10": 3.48, "rev-vdW-DF2": 3.18, "r²SCAN+rVV10 in the large cell": 3.57}, "notes_on_the_results": {"caution": ["The defect overlaps its images, so this value depends on the cell's size. In r²SCAN+rVV10 it moves by +0.40 eV from Γ to the zone's boundary. In r²SCAN+rVV10 and rev-vdW-DF2 a carrier spreads over the cell, unlike in HSE06. At the charge 0 the same atoms were 0.2 eV lower as another defect, in HSE06, which isn't counted."]}}, "charge_with_the_Fermi_level_at_mid_gap": {"HSE06": "+2", "screened hybrid": "+2", "r²SCAN+rVV10": "+2", "rev-vdW-DF2": "+2 or +1"}, "charges_stable_within_the_gap": {"HSE06": [2, 1, 0], "screened hybrid": [2, 1, 0]}, "charge_transition_levels": [{"transition": "(+2/+1)", "caution": "Some of these results are doubtful; see the notes after them.", "from_the_vacuum_eV": {"HSE06": -5.52, "screened hybrid": -5.5, "r²SCAN+rVV10": -5.67, "rev-vdW-DF2": -5.87, "r²SCAN+rVV10 with spin–orbit coupling": -5.67, "r²SCAN+rVV10 in the large cell": -5.62}, "above_the_valence_band_eV": {"HSE06": 1.91, "screened hybrid": 2.47, "r²SCAN+rVV10": 1.28, "rev-vdW-DF2": 1.0, "r²SCAN+rVV10 with spin–orbit coupling": 1.27, "r²SCAN+rVV10 in the large cell": 1.32}, "below_the_conduction_band_eV": {"HSE06": 0.98, "screened hybrid": 1.41, "r²SCAN+rVV10": 0.91, "rev-vdW-DF2": 0.91, "r²SCAN+rVV10 with spin–orbit coupling": 0.92, "r²SCAN+rVV10 in the large cell": 0.87}, "notes_on_the_results": {"caution": ["The defect overlaps its images, so this value depends on the cell's size. In r²SCAN+rVV10 it moves by +0.15 eV from Γ to the zone's boundary. In r²SCAN+rVV10, rev-vdW-DF2 and r²SCAN+rVV10 with spin–orbit coupling a carrier spreads over the cell, unlike in HSE06."]}}, {"transition": "(+1/0)", "caution": "Some of these results are doubtful; see the notes after them.", "from_the_vacuum_eV": {"HSE06": -5.04, "screened hybrid": -5.01, "r²SCAN+rVV10": -5.19, "rev-vdW-DF2": -5.4, "r²SCAN+rVV10 with spin–orbit coupling": -5.19, "r²SCAN+rVV10 in the large cell": -5.14}, "above_the_valence_band_eV": {"HSE06": 2.39, "screened hybrid": 2.96, "r²SCAN+rVV10": 1.75, "rev-vdW-DF2": 1.48, "r²SCAN+rVV10 with spin–orbit coupling": 1.75, "r²SCAN+rVV10 in the large cell": 1.81}, "below_the_conduction_band_eV": {"HSE06": 0.5, "screened hybrid": 0.92, "r²SCAN+rVV10": 0.44, "rev-vdW-DF2": 0.43, "r²SCAN+rVV10 with spin–orbit coupling": 0.44, "r²SCAN+rVV10 in the large cell": 0.38}, "notes_on_the_results": {"caution": ["The defect overlaps its images, so this value depends on the cell's size. In r²SCAN+rVV10 it moves by +0.25 eV from Γ to the zone's boundary. In r²SCAN+rVV10, rev-vdW-DF2 and r²SCAN+rVV10 with spin–orbit coupling a carrier spreads over the cell, unlike in HSE06. At the charge 0 the same atoms were 0.2 eV lower as another defect, in HSE06, which isn't counted."]}}], "agreement_of_the_methods": "HSE06, r²SCAN+rVV10 and rev-vdW-DF2 agree on the sign of the formation energy from the elements, and span 0.60 eV, or 16% of the largest. HSE06, screened hybrid, r²SCAN+rVV10 and rev-vdW-DF2 agree on its charge at mid-gap, though a level lies close to there. From the vacuum, the 4 functionals' (+2/+1) levels span 0.37 eV, or 13% of HSE06's gap. From the vacuum, the 4 functionals' (+1/0) levels span 0.39 eV, or 13% of HSE06's gap.", "states": [{"charge": 2, "method": "HSE06", "net_spin_μB": 0, "structure": "One Cl lies 0.22 Å outwards from a site of N, with 4 Zr at 2.45 (×3) and 2.57 Å. From it, that site's other neighbours are 3 N at 2.74 Å and 1 Cl at 2.97 Å.", "Bader_charges_e": ["Cl -0.71"], "one_electron_levels_in_the_gap_eV": {"HSE06": [], "r²SCAN+rVV10 with spin–orbit coupling": []}, "charge_correction_eV": 3.47, "nearest_atoms": ["Cl 0.00 0.00 1.14", "Zr 0.00 0.00 -1.43", "Zr -2.10 -1.21 1.49", "Zr 2.10 -1.21 1.49", "Zr 0.00 2.42 1.49", "N -1.76 -1.02 -0.71", "N 1.76 -1.02 -0.71", "N 0.00 2.03 -0.71", "Cl 1.87 1.08 3.18", "Cl -1.87 1.07 3.18", "Cl 0.00 -2.16 3.18", "N -1.80 3.21 0.94", "N 3.68 -0.04 0.94", "N -1.88 -3.17 0.94", "N -3.68 -0.04 0.94", "N 1.88 -3.17 0.94", "N 1.80 3.21 0.94", "Zr -1.79 3.13 -1.23", "Zr 1.82 -3.12 -1.23", "Zr 3.60 -0.02 -1.23", "Zr -1.82 -3.12 -1.23", "Zr 1.79 3.13 -1.23", "Zr -3.61 -0.02 -1.23", "Zr -3.63 2.09 1.37", "Zr 3.63 2.09 1.37", "Zr 0.00 -4.19 1.37"], "next_states_found": [{"higher_by_eV": {"HSE06": 0.27}, "net_spin_μB": 0, "structure": "One Cl lies 0.09 Å outwards and 0.30 Å sideways from a site of N, with 4 Zr at 2.51 (×3) and 2.62 Å. From it, that site's other neighbours are 3 N at 2.72 and 2.79 (×2) Å and 1 Cl at 3.07 Å. Of the host's atoms, these have drawn apart: N–Zr from 2.15 to 3.26 Å."}]}, {"charge": 1, "method": "HSE06", "net_spin_μB": 1, "structure": "One Cl lies 0.25 Å outwards from a site of N, with 4 Zr at 2.44 (×3) and 2.58 Å. From it, that site's other neighbours are 3 N at 2.75 and 2.77 (×2) Å and 1 Cl at 2.98 Å.", "largest_moments_μB": ["Zr 0.09"], "Bader_charges_e": ["Cl -0.73"], "one_electron_levels_in_the_gap_eV": {"HSE06": ["2.55: up, filled, 57% on Zr, 32% on N, 11% on Cl"], "r²SCAN+rVV10 with spin–orbit coupling": []}, "charge_correction_eV": 0.9, "nearest_atoms": ["Cl 0.00 0.00 1.17", "Zr -0.01 0.01 -1.41", "Zr -2.10 -1.20 1.48", "Zr -0.01 2.42 1.48", "Zr 2.11 -1.22 1.49", "N 1.74 -1.00 -0.70", "N -0.01 2.04 -0.71", "N -1.77 -1.01 -0.71", "Cl -0.01 -2.17 3.19", "Cl 1.87 1.09 3.19", "Cl -1.89 1.09 3.20", "N 3.67 0.00 0.95", "N 1.79 3.22 0.94", "N 1.84 -3.18 0.95", "N -1.90 -3.16 0.94", "N -3.70 -0.04 0.94", "N -1.82 3.23 0.94", "Zr 1.81 -3.11 -1.21", "Zr 3.59 -0.01 -1.21", "Zr -1.80 3.14 -1.22", "Zr -3.62 -0.01 -1.22", "Zr 1.78 3.14 -1.22", "Zr -1.83 -3.11 -1.22", "Zr -0.02 -4.19 1.37", "Zr 3.62 2.11 1.37", "Zr -3.64 2.10 1.37"]}, {"charge": 0, "method": "HSE06", "net_spin_μB": 0, "structure": "One Cl lies 0.27 Å outwards from a site of N, with 4 Zr at 2.43 (×2), 2.46 and 2.59 Å. From it, that site's other neighbours are 3 N at 2.75 and 2.79 (×2) Å and 1 Cl at 2.96 Å.", "Bader_charges_e": ["Cl -0.74"], "one_electron_levels_in_the_gap_eV": {"HSE06": ["2.50: filled, 58% on Zr, 32% on N, 10% on Cl"], "r²SCAN+rVV10 with spin–orbit coupling": []}, "nearest_atoms": ["Cl 0.00 0.00 1.20", "Zr 0.00 -0.03 -1.39", "Zr 2.08 -1.23 1.47", "Zr -2.08 -1.23 1.47", "Zr 0.00 2.44 1.48", "N 0.00 1.98 -0.71", "N -1.77 -1.03 -0.71", "N 1.77 -1.03 -0.71", "Cl -1.90 1.07 3.20", "Cl 1.89 1.07 3.20", "Cl 0.00 -2.21 3.21", "N 1.86 3.16 0.95", "N -1.86 3.16 0.95", "N 3.68 -0.08 0.94", "N -3.68 -0.08 0.94", "N 1.89 -3.21 0.94", "N -1.88 -3.21 0.94", "Zr -1.78 3.11 -1.20", "Zr 1.78 3.11 -1.20", "Zr -1.81 -3.14 -1.22", "Zr 1.81 -3.14 -1.22", "Zr 3.61 -0.04 -1.22", "Zr -3.61 -0.04 -1.22", "Zr -3.64 2.06 1.37", "Zr 3.64 2.06 1.37", "Zr 0.00 -4.20 1.36"], "next_states_found": [{"higher_by_eV": {"HSE06": 0.07}, "net_spin_μB": 2, "structure": "One Cl lies 0.27 Å outwards from a site of N, with 4 Zr at 2.44 (×3) and 2.59 Å. From it, that site's other neighbours are 3 N at 2.78 Å and 1 Cl at 2.97 Å."}]}], "the_same_neutral_atoms_as_another_defect": {"lower_by_eV": {"HSE06": 0.24, "r²SCAN+rVV10": -0.14}, "method": "HSE06", "net_spin_μB": 0, "structure": "One Cl lies 1.00 Å beyond the sheet's outer plane of atoms, in line with a site of Zr along the normal, with 1 Zr at 2.53 Å. A site of N is empty, and around it N–Zr is 2.10 Å, against 2.13 and 2.15 Å in the perfect sheet. Of the host's atoms, these have drawn apart: Cl–Zr from 2.75 to 3.22 Å."}, "run_times": ["r²SCAN+rVV10 single point in our DFT code (72 atoms): 18 s on 4 vCPUs (AMD EPYC).", "r²SCAN+rVV10 rough relaxations of the search, up to eight in turn, in our DFT code, 14 runs (72 atoms): 55 to 1,109 s each on 4 vCPUs (AMD EPYC, Intel Xeon).", "relaxations with a learned potential, and not DFT (72 atoms): 26 s on one shared H100.", "relaxations with the learned potential PET-MAD, and not DFT (72 atoms): 108 s on 16 vCPUs (Intel Xeon).", "r²SCAN+rVV10 single point in our DFT code, 5 runs (162 atoms): 46 to 151 s each on 16 vCPUs (AMD EPYC, Intel Xeon).", "r²SCAN+rVV10 relaxation in our DFT code, 12 runs (162 atoms): 70 to 678 s each on 16 vCPUs (AMD EPYC, Intel Xeon).", "HSE06 single point in our DFT code (162 atoms): 19 s on one H200.", "HSE06 relaxation in our DFT code, 4 runs (162 atoms): 230 to 769 s each on 16 vCPUs (AMD EPYC, Intel Xeon).", "HSE06 relaxation in our DFT code, 5 runs (162 atoms): 12 to 19 s each on one H200.", "r²SCAN+rVV10 search for a lower electronic state in our DFT code, 4 runs (162 atoms): 383 to 688 s each on 16 vCPUs (AMD EPYC, AMD EPYC 9755, Intel Xeon).", "HSE06 search for a lower electronic state in our DFT code (162 atoms): 53 s on one H200.", "HSE06 relaxation in our DFT code (162 atoms): 31 s on one H100.", "HSE06 search for a lower electronic state in our DFT code, in which at least one calculation stopped for want of memory, 3 runs (162 atoms): 1,078 to 3,576 s each on 16 vCPUs (AMD EPYC, AMD EPYC 9755, Intel Xeon).", "HSE06 search for a lower electronic state in our DFT code, 3 runs (162 atoms): 810 to 1,240 s each on 60 vCPUs (Intel Xeon).", "screened hybrid single point in our DFT code (162 atoms): 34 s on one H200.", "screened hybrid single point with a search for a lower electronic state in our DFT code, 3 runs (162 atoms): 51 to 147 s each on one H100.", "rev-vdW-DF2 single point in our DFT code (162 atoms): 36 s on 16 vCPUs (AMD EPYC).", "rev-vdW-DF2 relaxation with a search for a lower electronic state in our DFT code, 3 runs (162 atoms): 98 to 536 s each on 16 vCPUs (Intel Xeon).", "r²SCAN+rVV10 spin–orbit single point in our DFT code (162 atoms): 17 s on one H200.", "r²SCAN+rVV10 spin–orbit single point with a search for a lower electronic state in our DFT code, 3 runs (162 atoms): 25 to 64 s each on one H100.", "r²SCAN+rVV10 single point in our DFT code (288 atoms): 102 s on 32 vCPUs (AMD EPYC).", "r²SCAN+rVV10 relaxation in our DFT code, 3 runs (288 atoms): 20 to 37 s each on one H100."]}